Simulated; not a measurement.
{"formula": "SrIrCuGe2", "space_group": "I-4m2", "property": "electric field gradients and quadrupole couplings", "method": {"name": "r²SCAN", "program": "dft", "known_error": "These runs use's own PAW data, which differ from the ground state's."}, "notes": ["The gradients are for atoms at rest. Vzz is the tensor's principal value of largest size. A coupling is the size of eQVzz/h, for the isotope's tabulated quadrupole moment Q (Stone, IAEA, INDC(NDS)-0833, 2021).", "Spin–orbit coupling is left out, which can move the gradients at and beside Ir. In our tests it moved some heavy elements' by next to nothing, and Bi's in Bi₂Se₃ by over half."], "caution": "Some of these results are doubtful; see the notes after them.", "structure": {"cell": {"a": 4.206, "c": 10.722}, "sites": [["Sr", "2a", 0, 0, 0], ["Ir", "2c", 0, 0.5, 0.25], ["Cu", "2d", 0, 0.5, 0.75], ["Ge", "4e", 0, 0, 0.3692]], "relaxed_in": "r²SCAN", "starting_structure": "a calculated one from the Alexandria database"}, "values": {"sites": {"Sr": {"Vzz_1e21_V_per_m2": -2.9, "asymmetry": 0.0, "isotope": "87Sr", "quadrupole_coupling_size_MHz": 21.4, "highest_NQR_line_MHz": 3.56}, "Ir": {"Vzz_1e21_V_per_m2": -11.9, "asymmetry": 0.0, "Vzz_axis": "along c", "isotope": "191Ir", "quadrupole_coupling_size_MHz": 234, "highest_NQR_line_MHz": 117}, "Cu": {"Vzz_1e21_V_per_m2": 2.88, "asymmetry": 0.0, "isotope": "63Cu", "quadrupole_coupling_size_MHz": 15.3, "highest_NQR_line_MHz": 7.67}, "Ge": {"Vzz_1e21_V_per_m2": -7.71, "asymmetry": 0.81, "isotope": "73Ge", "quadrupole_coupling_size_MHz": 36.6, "highest_NQR_line_MHz": 5.75}}}, "ground_state": {"method": "r²SCAN", "program": "dft", "energy_above_hull_meV_per_atom": 86, "magnetic_order": "none"}, "notes_on_the_results": {"notes": ["By Löwdin's projections in the DFT code, Ir's d orbitals hold 8.13 electrons, and dxy + dx²−y² − (dxz + dyz)/2 − dz² is −0.12, with z along the axis of Vzz. These counts move charge from anions to cations, so they compare only between sites with like neighbours, and to about 0.03 electron. A positive imbalance makes Vzz more positive, but uneven p orbitals, which aren't counted, often outweigh it.", "The gradient at Ir is less sure than the known error says.", "At Sr, Cu and Ge, a coarser mesh of k-points may change the gradient by up to a quarter, or by 0.04 × 10²¹ V/m² where it is small.", "Where the asymmetry is near 1, Vzz's sign and axis say little."]}, "run_times": {"this_property": ["r²SCAN single point with electric field gradients (5 atoms, 4,000 k-points): 68 s on 4 vCPUs (Intel Xeon).", "r²SCAN single point with electric field gradients on a coarser k-mesh as a check (5 atoms, 1,944 k-points): 14 s on 4 vCPUs (Intel Xeon).", "r²SCAN single point (5 atoms, 864 k-points): 18 s on 4 vCPUs (Intel Xeon).", "Together these used 6.7 vCPU-minutes."]}}